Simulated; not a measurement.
{"formula": "NbNiP2", "space_group": "Pnma", "property": "electron–phonon coupling and superconductivity", "method": {"name": "Harmonic phonons and their coupling to the electrons by linear response in r²SCAN, without spin–orbit coupling, and then the isotropic Eliashberg equations, with an assumed μ* of 0.13, the conventional value (arXiv:cond-mat/9604124), which we take at the phonons' root mean square energy", "program": "dft", "known_error": "In our tests on 39 superconductors it gave 0.3 to 5.5 times the measured transition temperature, and typically 1.3 times, on 20 its λ was typically 1.5 times the value inferred from experiment, and a few metals that hardly superconduct, or don't, got transitions of up to 12 K."}, "notes": ["The mesh of phonons stands for a supercell 12 Å wide. The electrons' smearing of 0.4 eV, with which the phonons were calculated, can hide a weak charge-density wave. For the sums over the Fermi surface, the phonons and their coupling were interpolated onto a much denser mesh.", "A transition temperature of zero means that none was found down to 0.1 K.", "The remaining notes are on the crystal's structure and ground state.", "A real form can lie above another if it is made at high pressure or temperature. DFT can also misrank two forms, as r²SCAN puts rutile above anatase, and hcp Co above bcc."], "caution": "Some of these results are doubtful; see the notes after them.", "values": {"electron_phonon_coupling_lambda": 0.28, "lambda_by_the_element_that_moves": {"Nb": 0.08, "Ni": 0.09, "P": 0.12}, "three_lowest_branches_share_of_lambda_percent": 12, "most_strongly_coupled_share_of_the_zone_that_gives_half_of_lambda_percent": 32, "superconducting_temperature_K": 0.0, "superconducting_temperature_at_other_mu_star_K": {"0.10": 0, "0.16": 0}, "superconducting_temperature_anisotropic_K": 0.0, "sommerfeld_coefficient_with_phonon_enhancement_mJ_per_K2_per_mol_of_formula_units": 3.5, "states_of_both_spins_at_fermi_level_per_eV_per_atom": 0.29, "plasma_energy_eV": 2.7, "root_mean_square_fermi_speed_1e6_m_per_s": 0.37, "coupling_weighted_logarithmic_mean_phonon_energy_meV": 25, "coupling_weighted_root_mean_square_phonon_energy_meV": 30, "lambda_times_mean_square_phonon_energy_meV2": 260, "phonon_energy_below_which_half_of_lambda_lies_meV": 24, "highest_phonon_energy_meV": 54}, "structure": {"cell": {"a": 5.392, "b": 3.339, "c": 12.187}, "sites": [["Nb", "4c", 0.0143, 0.25, 0.1702], ["Ni", "4c", 0.0171, 0.25, 0.4147], ["P", "4c", 0.1374, 0.25, 0.6901], ["P", "4c", 0.1948, 0.25, 0.9633]], "relaxed_in": "r²SCAN", "starting_structure": "a measured one from the Crystallography Open Database"}, "ground_state": {"method": "r²SCAN", "program": "dft", "energy_above_hull_meV_per_atom": 11, "magnetic_order": "none"}, "notes_on_the_results": {"notes": ["The density of states is averaged over much less than 0.1 eV, and a mean over that range differs from it.", "With an eighth of the points on the mesh for the Fermi surface, λ comes out within 1%. The full mesh's density of states is within 3% of the converged one. The phonons' own mesh wasn't refined. At q = (0, 0, 0.5), q = (0, 0.5, 0.5), q = (0.5, 0, 0.5) and q = (0.5, 0.5, 0.5) in the reciprocal axes of the cell that is given, where a distortion would double the primitive cell, the phonons are merely interpolated, so an instability there could be missed.", "The remaining notes are on the crystal's structure and ground state.", "The crystal lies 11 meV per atom above another structure of this formula, one built by analogy with a form of WNiP₂, in space group P6_3/mmc."]}, "run_times": {"this_property": ["r²SCAN single point (16 atoms, 48 k-points): 12 s on 4 vCPUs (Intel Xeon).", "r²SCAN single point (16 atoms, 396 k-points): 8 s on 16 vCPUs (AMD EPYC).", "r²SCAN relaxation (16 atoms, 160 k-points, 3 steps): 12 s on 16 vCPUs (AMD EPYC).", "r²SCAN DFPT electron–phonon coupling with its ground state, Boltzmann resistivity and Eliashberg equations (16 atoms, 216 k-points, 8-point q-mesh, 4,096-point fine k- and q-mesh): 79 min on 60 vCPUs (Intel Xeon).", "Together these used 79 vCPU-hours."]}}